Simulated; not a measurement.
{"property": "hyperfine couplings of a paramagnetic defect, as ESR and ENDOR would see them", "host": "monoclinic ZrO₂", "formula": "ZrO2", "defect": "C on a site of O next to F on a site of O", "symbol": "C_O–F_O", "charge": 0, "spin_S": "1/2", "lies_on": "site 1 of O's 2 kinds (4 Zr at a mean 2.21 Å in the crystal) and site 2 of O's 2 kinds (3 Zr at a mean 2.09 Å in the crystal)", "method": "Every coupling is calculated by DFT, and not measured, in the plane-wave PAW program VASP 6.6.1 (a patched build), with the tensors as in Szász, Hornos, Marsman and Gali (Phys. Rev. B 88, 075202). Each is under its method's name: the screened hybrid HSE06; DD-PBE0, an unscreened hybrid with a share of 1/ε∞ = 0.206 of exact exchange (with ε∞ from r²SCAN in our DFT code); the meta-GGA r²SCAN; or the GGA PBEsol. With less exact exchange a trapped carrier tends to spread further. The cell has 144 sites, on r²SCAN's lattice from our DFT code, with the Γ point alone, a cutoff of 400 eV and the PAW files C, F, O and Zr_sv_GW. The starting structure and the spin came from an earlier search over sites, shapes and spins, in r²SCAN and HSE06 in our DFT code. HSE06 relaxed it at that spin, aiming at forces under 0.05 eV/Å. Each method was then made self-consistent at that one structure and spin, from HSE06's orbitals. The contact term includes VASP's perturbative term for the core's polarisation at C, F and O, which VASP finds with a GGA's potential in every method. It leaves out the frozen core's polarisation at Zr. The calculation is scalar-relativistic, with no spin–orbit coupling, and so has no g shift and no orbital term. It has no vibrations either. Nuclear spins, moments and abundances are from EasySpin's table, after Stone (IAEA INDC(NDS)-0658 and 0650).", "lab_check": "For nuclei other than transition-metal guests' own, the method passed its check against 73 measured couplings of 45 centres: HSE06's median error in a coupling's size was 7%, with 65 within 30%. DD-PBE0's was 7%, r²SCAN's 10% and PBEsol's 19%. HSE06's median error in 16 measured quadrupole couplings' sizes was 8%, and 58 of 71 centres had the point group of their source's model. Signs weren't checked, and many of the measured values were read from abstracts or from others' tables. Another 8 measured centres have no finished calculation.", "known_error": "In tests in HSE06 on a few centres, the largest coupling of the atom with the most spin changed by up to 7% in a cell twice as large (5 centres, in SiC, AlN, Si₃N₄ and HfO₂), by up to 3% with a higher cutoff and finer grids (9 centres), and by under 1% when relaxed further (10). In the first two of those tests, weaker couplings changed by up to 11% and 6%. All of those were at the Γ point. For five more centres in smaller cells of InGaZnO₄, In₂O₃ and ZnO, three of them at a mean-value point, the higher cutoff and finer grids changed none by over 4%. In narrower gaps the spin reaches further, and the errors are larger: for Se⁺ in Si, in PBEsol, 512 sites on a mesh changed the nearest Si's coupling by about 20%, and a weaker one by over a factor of two. Each PAW file was tested on a few small radicals or free ions, against all-electron X2C in PySCF in the same functional, with the coupling's operator by our own code. Each isotope below has VASP's error in a for the worst test with s-like spin, and for the worst with pure p or d spin, whose a comes from polarisation alone, where there was such a test. Those errors are percentages of the all-electron HSE06 value, and a positive one lies on the side away from zero. With p or d spin, much of r²SCAN's and PBEsol's difference from HSE06 in a is this error in the core's treatment, so b and the atoms' spins compare the functionals more fairly. The field gradients weren't tested in that way. Quadrupole couplings of B, Zn, Ga, Ge and In may be somewhat off. Searching 61 defects again, with three times the random moves, found a lower state at 7 of their 183 stable charges (4%).", "definitions": "Couplings are for H = S·A·I, with the state's whole spin S, and include the sign of the isotope's magnetic moment. The isotropic part a is the contact term. The axial part b is half of the dipolar principal value of largest size, so an axial tensor has a + 2b along its axis and a − b across it. At g = 2, 28.0 MHz splits a line by 1 mT. Vzz is the electric field gradient's principal value of largest size, and η is |Vxx − Vyy|/|Vzz|. In the methods other than HSE06, b and Vzz are from the principal values whose axes lie nearest to HSE06's. An atom's spin is the net spin, in electrons, of all the space that is nearer to it than to any other atom, so a vacancy's is shared among its neighbours. The parts by angular momentum are those within its PAW sphere, which misses much of a diffuse orbital and can take in some of a neighbour's. Places are in Å from the defect's middle. They and the axes are in the Cartesian frame of the primitive cell below. A small v is a vacancy.", "notes": ["In the search this charge was never the lowest, at any Fermi level in the gap, so it would be seen only out of equilibrium, as after light or irradiation.", "A small a of Zr is rough, and wasn't used in finding the point group. The couplings were calculated with VASP's fine grid doubled. "], "structure_in_HSE06": {"in_words": "One F lies on a 3-fold site of O, with 3 Zr at 2.12 to 2.35 Å, 3 O at 2.55 to 2.73 Å and 1 C at 2.64 Å. One C lies on a 4-fold site of O, with 4 Zr at 2.20 to 2.27 Å, 4 O at 2.59 to 2.77 Å and 1 F at 2.64 Å. Those two atoms are 2.64 Å apart.", "atoms_as_element_x_y_z_spin": ["F -1.23 -0.20 -0.45 0.00", "C 1.23 0.20 0.45 0.68", "Zr -2.90 -1.46 -0.75 0.00", "Zr 1.96 1.67 1.91 0.00", "Zr -0.29 -0.96 1.56 0.03", "Zr 0.23 1.28 -1.24 0.07", "Zr 2.37 -1.34 -0.76 0.03", "O -2.02 -2.06 1.10 0.00", "O 0.83 2.75 0.23 0.06", "O -0.64 0.50 -3.02 0.01", "O -1.57 2.32 -1.45 0.00", "O 0.81 -2.51 0.26 0.04", "O 1.75 0.11 -2.25 0.00", "O 0.82 0.09 3.19 0.01", "O -1.51 0.53 2.22 0.01", "O -3.46 0.07 -2.13 0.00", "O -1.57 -2.83 -1.48 0.00", "O -3.89 0.16 0.50 0.00"]}, "spin_on_all_atoms_by_element": {"HSE06": {"C": 0.68, "F": 0.0, "O": 0.17, "Zr": 0.14}, "DD-PBE0": {"C": 0.68, "F": 0.0, "O": 0.18, "Zr": 0.14}, "r²SCAN": {"C": 0.67, "F": 0.0, "O": 0.19, "Zr": 0.14}, "PBEsol": {"C": 0.62, "F": 0.0, "O": 0.23, "Zr": 0.14}}, "isotopes": {"¹³C": {"I": "1/2", "γ/2π_MHz/T": 10.708, "natural_abundance_percent": 1.07, "tests_on_radicals": {"with s-like spin": {"all_electron_a_in_HSE06_MHz": 288, "VASP's_error_percent": {"HSE06": 1, "r²SCAN": 9, "PBEsol": 5}}, "with pure p spin": {"all_electron_a_in_HSE06_MHz": 83.2, "VASP's_error_percent": {"HSE06": 5, "r²SCAN": 40, "PBEsol": 19}}, "VASP's_error_in_b_in_HSE06_percent": 3}}, "¹⁹F": {"I": "1/2", "γ/2π_MHz/T": 40.078, "natural_abundance_percent": 100.0, "tests_on_radicals": {"with s-like spin": {"all_electron_a_in_HSE06_MHz": 999, "VASP's_error_percent": {"HSE06": -1, "r²SCAN": 7, "PBEsol": 0}}, "with pure p spin": {"all_electron_a_in_HSE06_MHz": 153, "VASP's_error_percent": {"HSE06": 32, "r²SCAN": 205, "PBEsol": 59}}, "VASP's_error_in_b_in_HSE06_percent": 1}}, "⁹¹Zr": {"I": "5/2", "γ/2π_MHz/T": -3.975, "Q_barn": -0.176, "natural_abundance_percent": 11.22, "tests_on_radicals": {"with pure d spin": {"all_electron_a_in_HSE06_MHz": 241, "VASP's_error_percent": {"HSE06": 16, "r²SCAN": 58}}, "with s-like spin": {"all_electron_a_in_HSE06_MHz": -255, "VASP's_error_percent": {"HSE06": -12, "r²SCAN": -9, "PBEsol": -10}}, "VASP's_error_in_b_in_HSE06_percent": 0}}, "¹⁷O": {"I": "5/2", "γ/2π_MHz/T": -5.774, "Q_barn": -0.0256, "natural_abundance_percent": 0.038, "tests_on_radicals": {"with s-like spin": {"all_electron_a_in_HSE06_MHz": -275, "VASP's_error_percent": {"HSE06": 3, "r²SCAN": 15, "PBEsol": 6}}, "with pure p spin": {"all_electron_a_in_HSE06_MHz": -58.8, "VASP's_error_percent": {"HSE06": 5, "r²SCAN": 69, "PBEsol": 19}}, "VASP's_error_in_b_in_HSE06_percent": 2}}}, "about_the_shells": "No symmetry was imposed on the runs. The approximate point group has those of the crystal's operations that keep the nearby atoms within 0.07 Å (0.2 Å in a flexible network, if its bonds match), and the main spins and their couplings within 15%, in HSE06 or on a mesh if one was run. Spins and tensors are averaged over it, since the supercell and its k-point often have less symmetry than the defect. Where they split like nuclei by more than that, the group found is too low. A shell is the nuclei of one element that lie about as far from the defect's middle and whose principal values match within about 5% of the largest, by symmetry or by chance. Its values are their mean, and its place, neighbours and axis are those of one of them. Only the defect's own atoms, those with the most spin and the most strongly coupled are given, and none that lies nearly as close to the defect's image in the next cell. The values are for one frozen structure, whose spin can be gathered on fewer atoms than ESR finds. A real centre that hops or tunnels between like distortions shows their average, and one on another of the host's sites may differ.", "approximate_point_group": "C1", "shells": [{"nucleus": "¹³C", "count": 1, "role": "the defect's own and the one with the most spin in HSE06", "place_Å": "1.23 0.20 0.45", "neighbours": "4 Zr at 2.20 to 2.27 Å", "spin_on_each_atom": {"HSE06": 0.682, "DD-PBE0": 0.676, "r²SCAN": 0.669, "PBEsol": 0.621}, "spin_in_its_sphere_in_HSE06": {"s": 0.014, "p": 0.334}, "isotropic_a_MHz": {"HSE06": 20.1, "DD-PBE0": 19.2, "r²SCAN": 70.4, "PBEsol": 28.5}, "core's_part_of_a_in_HSE06_MHz": -67.1, "axial_b_MHz": {"HSE06": 57.3, "DD-PBE0": 57.0, "r²SCAN": 58.7, "PBEsol": 51.6}, "principal_values_in_HSE06_MHz": [135, -37.3, -37.1], "axis_of_b_in_HSE06": "-0.25 0.93 -0.27"}, {"nucleus": "¹⁹F", "count": 1, "role": "the defect's own", "place_Å": "-1.23 -0.20 -0.45", "from_the_nearest_atom_with_the_most_spin_Å": 2.64, "neighbours": "3 Zr at 2.12 to 2.35 Å", "spin_on_each_atom": {"HSE06": 0.001, "DD-PBE0": 0.001, "r²SCAN": 0.0, "PBEsol": 0.0}, "spin_in_its_sphere_in_HSE06": {"p": 0.001}, "isotropic_a_MHz": {"HSE06": -10.0, "DD-PBE0": -9.89, "r²SCAN": -12.6, "PBEsol": -10.1}, "core's_part_of_a_in_HSE06_MHz": -0.95, "axial_b_MHz": {"HSE06": 4.48, "DD-PBE0": 4.36, "r²SCAN": 3.95, "PBEsol": 3.17}, "principal_values_in_HSE06_MHz": [-16.5, -12.4, -1.06], "axis_of_b_in_HSE06": "0.38 0.11 0.92"}, {"nucleus": "⁹¹Zr", "count": 1, "place_Å": "0.23 1.28 -1.24", "from_the_nearest_atom_with_the_most_spin_Å": 2.24, "neighbours": "5 O at 2.09 to 2.17 Å, 1 F at 2.22 Å and 1 C at 2.24 Å", "spin_on_each_atom": {"HSE06": 0.066, "DD-PBE0": 0.065, "r²SCAN": 0.061, "PBEsol": 0.053}, "spin_in_its_sphere_in_HSE06": {"s": 0.012, "p": 0.006, "d": 0.042, "f": 0.001}, "isotropic_a_MHz": {"HSE06": -56.6, "DD-PBE0": -54.8, "r²SCAN": -49.1, "PBEsol": -36.9}, "axial_b_MHz": {"HSE06": -12.7, "DD-PBE0": -12.5, "r²SCAN": -12.1, "PBEsol": -11.2}, "principal_values_in_HSE06_MHz": [-82.0, -45.1, -42.8], "axis_of_b_in_HSE06": "0.48 -0.38 0.79", "quadrupole_coupling_eQVzz/h_MHz": {"HSE06": -39.0, "DD-PBE0": -38.9, "r²SCAN": -37.3, "PBEsol": -38.2}, "η_in_HSE06": 0.59}, {"nucleus": "⁹¹Zr", "count": 1, "place_Å": "2.37 -1.34 -0.76", "from_the_nearest_atom_with_the_most_spin_Å": 2.27, "neighbours": "6 O at 2.08 to 2.26 Å and 1 C at 2.27 Å", "spin_on_each_atom": {"HSE06": 0.033, "DD-PBE0": 0.032, "r²SCAN": 0.03, "PBEsol": 0.029}, "spin_in_its_sphere_in_HSE06": {"s": 0.007, "p": 0.004, "d": 0.016, "f": 0.001}, "isotropic_a_MHz": {"HSE06": -41.4, "DD-PBE0": -39.8, "r²SCAN": -35.7, "PBEsol": -32.2}, "axial_b_MHz": {"HSE06": -7.75, "DD-PBE0": -7.72, "r²SCAN": -7.56, "PBEsol": -7.38}, "principal_values_in_HSE06_MHz": [-56.9, -34.0, -33.3], "axis_of_b_in_HSE06": "-0.38 0.72 0.57", "quadrupole_coupling_eQVzz/h_MHz": {"HSE06": -22.9, "DD-PBE0": -22.8, "r²SCAN": -22.7, "PBEsol": -21.9}, "η_in_HSE06": 0.56}, {"nucleus": "¹⁷O", "count": 1, "place_Å": "0.83 2.75 0.23", "from_the_nearest_atom_with_the_most_spin_Å": 2.59, "neighbours": "4 Zr at 2.15 to 2.30 Å", "spin_on_each_atom": {"HSE06": 0.061, "DD-PBE0": 0.062, "r²SCAN": 0.063, "PBEsol": 0.073}, "spin_in_its_sphere_in_HSE06": {"s": 0.003, "p": 0.045}, "isotropic_a_MHz": {"HSE06": -22.2, "DD-PBE0": -21.5, "r²SCAN": -25.7, "PBEsol": -17.7}, "core's_part_of_a_in_HSE06_MHz": 7.4, "axial_b_MHz": {"HSE06": -9.45, "DD-PBE0": -9.63, "r²SCAN": -9.84, "PBEsol": -10.8}, "principal_values_in_HSE06_MHz": [-41.1, -13.0, -12.6], "axis_of_b_in_HSE06": "-0.22 0.92 -0.31", "quadrupole_coupling_eQVzz/h_MHz": {"HSE06": -1.06, "DD-PBE0": -1.08, "r²SCAN": -1.06, "PBEsol": -1.28}, "η_in_HSE06": 0.33}, {"nucleus": "⁹¹Zr", "count": 1, "place_Å": "-0.29 -0.96 1.56", "from_the_nearest_atom_with_the_most_spin_Å": 2.2, "neighbours": "5 O at 2.03 to 2.30 Å, 1 C at 2.20 Å and 1 F at 2.35 Å", "spin_on_each_atom": {"HSE06": 0.033, "DD-PBE0": 0.034, "r²SCAN": 0.033, "PBEsol": 0.038}, "spin_in_its_sphere_in_HSE06": {"s": 0.005, "p": 0.003, "d": 0.018, "f": 0.001}, "isotropic_a_MHz": {"HSE06": -26.2, "DD-PBE0": -26.4, "r²SCAN": -24.7, "PBEsol": -28.1}, "axial_b_MHz": {"HSE06": -5.97, "DD-PBE0": -6.0, "r²SCAN": -6.22, "PBEsol": -6.22}, "principal_values_in_HSE06_MHz": [-38.1, -21.3, -19.1], "axis_of_b_in_HSE06": "0.94 0.22 -0.28", "quadrupole_coupling_eQVzz/h_MHz": {"HSE06": -41.3, "DD-PBE0": -41.2, "r²SCAN": -40.4, "PBEsol": -40.2}, "η_in_HSE06": 0.91}, {"nucleus": "¹⁷O", "count": 1, "place_Å": "0.81 -2.51 0.26", "from_the_nearest_atom_with_the_most_spin_Å": 2.75, "neighbours": "4 Zr at 2.14 to 2.30 Å", "spin_on_each_atom": {"HSE06": 0.037, "DD-PBE0": 0.038, "r²SCAN": 0.04, "PBEsol": 0.048}, "spin_in_its_sphere_in_HSE06": {"s": 0.002, "p": 0.026}, "isotropic_a_MHz": {"HSE06": -12.5, "DD-PBE0": -12.1, "r²SCAN": -15.1, "PBEsol": -10.6}, "core's_part_of_a_in_HSE06_MHz": 4.36, "axial_b_MHz": {"HSE06": -5.71, "DD-PBE0": -5.86, "r²SCAN": -6.38, "PBEsol": -7.03}, "principal_values_in_HSE06_MHz": [-23.9, -6.86, -6.65], "axis_of_b_in_HSE06": "0.18 0.97 0.16", "quadrupole_coupling_eQVzz/h_MHz": {"HSE06": -0.66, "DD-PBE0": -0.65, "r²SCAN": -0.63, "PBEsol": -0.64}, "η_in_HSE06": 1.0}, {"nucleus": "⁹¹Zr", "count": 1, "place_Å": "1.96 1.67 1.91", "from_the_nearest_atom_with_the_most_spin_Å": 2.2, "neighbours": "6 O at 2.07 to 2.33 Å and 1 C at 2.20 Å", "spin_on_each_atom": {"HSE06": 0.003, "DD-PBE0": 0.004, "r²SCAN": 0.004, "PBEsol": 0.008}, "spin_in_its_sphere_in_HSE06": {"p": 0.001, "d": -0.002, "f": 0.001}, "isotropic_a_MHz": {"HSE06": -4.58, "DD-PBE0": -5.0, "r²SCAN": -4.12, "PBEsol": -8.9}, "axial_b_MHz": {"HSE06": -2.64, "DD-PBE0": -2.72, "r²SCAN": -3.04, "PBEsol": -3.46}, "principal_values_in_HSE06_MHz": [-9.85, -2.52, -1.37], "axis_of_b_in_HSE06": "0.43 0.47 0.77", "quadrupole_coupling_eQVzz/h_MHz": {"HSE06": -31.7, "DD-PBE0": -31.5, "r²SCAN": -30.0, "PBEsol": -30.3}, "η_in_HSE06": 0.92}], "agreement_between_methods": {"about": "Each is against HSE06. The overlap is 1 − Σ|s − s′|/Σ(|s| + |s′|) over all atoms, and is 1 where their spins are the same. The counts and the mean are over the shells above that have a principal value of 5 MHz or more in HSE06, and the mean is of the changes' sizes, in the principal value whose axis lies nearest to that of HSE06's largest. DD-PBE0 has nearly HSE06's share of exact exchange in this host, so their agreement is little test.", "DD-PBE0": {"overlap_of_the_atoms'_spins": 0.99, "shells_with_the_same_sign_of_a": "8 of 8", "same_strongest_shell": true, "mean_change_in_the_largest_principal_value_percent": 2}, "r²SCAN": {"overlap_of_the_atoms'_spins": 0.98, "shells_with_the_same_sign_of_a": "8 of 8", "same_strongest_shell": true, "mean_change_in_the_largest_principal_value_percent": 13}, "PBEsol": {"overlap_of_the_atoms'_spins": 0.92, "shells_with_the_same_sign_of_a": "8 of 8", "same_strongest_shell": true, "mean_change_in_the_largest_principal_value_percent": 16}}, "host_crystal": {"space_group": "P2_1/c", "primitive_cell_Å": ["5.1534 0.0000 -0.0098", "0.0000 5.2249 0.0000", "-0.8617 0.0000 5.2606"], "supercell_matrix": [[-1, -2, -1], [1, -2, 1], [-2, 1, 1]], "nearest_image_Å": 12.5}, "run_times": ["a rough start in PBEsol or PBEsol+U, an HSE06 relaxation, and the couplings in HSE06 and then in the three other methods, in VASP (144 atoms): 18,431 s on 16 vCPUs (AMD EPYC)."]}